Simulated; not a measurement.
{"formula": "Rb2CeW3O12", "space_group": "R-3m", "property": "Bader charges", "method": {"name": "r²SCAN, with Bader's analysis of the density", "program": "our DFT code", "known_error": "In our tests on over 100 crystals, our DFT code's and VASP's mean charges of an element differed by 0.01 e in the median, and by about 0.3 e at most, in perchlorates, where our DFT code's match a calculation with all the electrons."}, "notes": ["A Bader charge is not an oxidation state: in a salt it's usually smaller, and in an alloy it also counts how the atoms share the space.", "Our own script averages the atoms' charges, and gives any maximum of the density on a bond between two like atoms of a non-metal or metalloid to those atoms.", "The values leave out spin–orbit coupling.", "The remaining notes are on the crystal's structure and ground state.", "The gap in r²SCAN is typically 20 to 30% too narrow, by our tests.", "With spin–orbit coupling a gap in r²SCAN is usually too narrow, so it needn't be nearer the real one than the gap without."], "structure": {"cell": {"a": 7.365, "c": 18.797}, "sites": [["Rb", "6c", 0, 0, 0.3716], ["Ce", "3a", 0, 0, 0], ["W", "9d", 0.5, 0, 0.5], ["O", "18h", 0.122, 0.878, 0.1779], ["O", "18h", 0.1445, 0.8555, 0.9325]], "relaxed_in": "r²SCAN", "starting_structure": "a calculated one from the Alexandria database"}, "values": {"mean_charges_e": {"Rb": 0.92, "Ce": 2.45, "W": 3.2, "O": -1.16}, "mean_basin_volumes_Å3": {"Rb": 30.7, "Ce": 15.7, "W": 8.6, "O": 15.8}}, "ground_state": {"method": "r²SCAN", "program": "our DFT code", "energy_above_hull_meV_per_atom": 64, "magnetic_order": "none"}, "run_times": {"this_property": ["Our DFT code, r²SCAN single point with Bader charges (18 atoms, 5×5×5 k-mesh): 45 s on 4 vCPUs (Intel Xeon)."]}}